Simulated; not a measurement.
{"formula": "Ag3PuCl8", "space_group": "C2/m", "property": "plasma frequency and Fermi velocity", "method": {"name": "r²SCAN+rVV10", "program": "The DFT code and BoltzTraP2 26.3.1", "known_error": "In our tests on 28 metals, its plasma frequencies missed the measured ones by 13% in the median and were mostly too high, most of all in the magnets Fe and FeSn, at 1.7 and 2.6 times the measured."}, "notes": ["BoltzTraP2 interpolated the bands from 511 irreducible k-points. The sums over the Fermi surface are at 300 K, without spin–orbit coupling. The plasma frequency is Drude's, unscreened. All electrons are taken to have one mean free path λ, which isn't calculated. Correlations that make electrons heavier are left out.", "In reality an actinide's 5f bands are much changed by spin–orbit coupling and by correlation, which are left out, so these figures are only a rough guide wherever those bands reach the Fermi level.", "These are the figures of the magnetic order that is given, and can change much with that order.", "The remaining notes are on the crystal's structure and ground state.", "A partly filled 5f shell has several states in r²SCAN, and a calculation can end in one that is up to 0.1 eV per atom above the lowest, with another gap and another ranking of the magnetic orders.", "r²SCAN puts the filled 5f levels of plutonium too high and the empty ones too low, which can close a gap, and then makes its magnetic order unreliable.", "Without a U, r²SCAN+rVV10 can turn an insulating oxide or halide with moments into a metal.", "r²SCAN+rVV10 can give a metal moments that are too large, or that the real one lacks, and can choose the wrong order."], "caution": "The crystal's structure or ground state is in some doubt; see the notes after the results.", "structure": {"cell": {"a": 12.273, "b": 7.733, "c": 7.333, "beta": 119.76}, "sites": [["Ag", "2a", 0, 0, 0], ["Ag", "4f", 0.25, 0.25, 0.5], ["Pu", "2b", 0, 0.5, 0], ["Cl", "4i", 0.2358, 0, 0.268], ["Cl", "4i", 0.2549, 0, 0.7766], ["Cl", "8j", 0.008, 0.2667, 0.7491]], "relaxed_in": "r²SCAN+rVV10", "starting_structure": "a calculated one from the Alexandria database"}, "values": {"plasma_frequency_eV": 0.73, "rms_fermi_velocity_1e5_m_per_s": 0.95, "resistivity_times_mean_free_path_1e-16_ohm_m2": 95.8, "lowest_plasma_frequency_eV": 0.47, "highest_plasma_frequency_eV": 0.9, "resistivity_times_mean_free_path_along_best_axis_1e-16_ohm_m2": 63.8, "resistivity_times_mean_free_path_along_worst_axis_1e-16_ohm_m2": 213, "spin_polarisation_of_current_percent": 100}, "ground_state": {"method": "r²SCAN+rVV10", "program": "dft", "energy_above_hull_meV_per_atom": 42, "magnetic_order": "ferromagnetic"}, "notes_on_the_results": {"notes": ["The plasma frequency is 0.90 eV at 20° from the normal to the ab plane, 0.77 along b and 0.47 at 20° from a, with a root mean square of 0.73.", "The resistivity times λ is 63.8 × 10⁻¹⁶ Ω m² at 19° from the normal to the ab plane, 91.4 along b and 213 at 19° from a, with a harmonic mean of 95.8.", "The mean plasma frequency is 0.73 eV for the majority spin and 0.01 eV for the minority spin, which add in squares. In these sums the two spins have 0.58 and 0.00 states per eV and atom. With one relaxation time, the current's spin polarisation is 100%, in favour of the majority spin.", "The remaining notes are on the crystal's structure and ground state.", "The crystal's structure is within 0.1 Å of space group R-3m.", "The ground state's moments on plutonium are the spins alone, without the orbital moments that spin–orbit coupling brings. The real moments on plutonium, and their order, may be quite different, or they may vanish."]}, "run_times": {"this_property": ["r²SCAN+rVV10 single point with band energies, 6 runs (12 atoms, 384 k-points, spin-polarised): from 3.0 min (bands at 76 k-points) to 5.0 min (bands at 320 k-points) on 16 vCPUs (Intel Xeon), summing to 24 min.", "BoltzTraP2, band interpolation and Boltzmann transport, 3 runs (12 atoms, 11 bands): from 3 s (76 irreducible k-points) to 5 s (511 irreducible k-points) on 4 vCPUs (AMD EPYC), summing to 12 s.", "Together these used 6.3 vCPU-hours."]}}